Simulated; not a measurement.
{"material": "amorphous Ti₀.₆La₀.₄O₁.₈ on 4H-SiC", "family": "amorphous insulators on GaN and silicon carbide", "design": {"channel": "4H-SiC", "host": "Ti", "guest": "La", "share": 0.4, "nitrogen": 0}, "what": "one periodic stack of amorphous Ti₀.₆La₀.₄O₁.₈ and 4H-SiC(0001), with two interfaces", "formula": "La14Ti21C120H24O75Si120", "method": "Quenched from the melt with the learned potential PET-MAD, and partly relaxed in r²SCAN with the channel's inner planes held. The barriers use this stack's line-up, HSE06 edges for the channel, and dielectric-dependent PBE0 edges for the vibrating glass. The channel is two mirrored halves, whose backs are capped with hydrogen and face each other across a gap.", "check_against_measurements": {"summary": "Barriers for holes were compared with 18 photoemission values from three groups, mostly of simple oxides on GaN. A change of insulator within one group's values was 0.63 eV off, against 1.03 eV for predicting no change, but among the metal oxides alone it was hardly better than predicting no change. Barriers for electrons failed the same check (1.6 eV off, no better than no change), and oxynitrides, the interface's own dipole and the other properties are unchecked.", "properties": {"barrier for holes": {"bar": "missed, with an error in a change of 0.63 eV, where 0.5 was allowed and predicting no change gives 1.03", "least_change_taken_as_resolved": "0.65 eV"}}, "failed": {"barrier for electrons": "an error in a change of 1.63 eV, against a bar of 0.50 and 1.60 for predicting no change"}}, "known_limit": "Against 12 measured cases on GaN and SiC, ten of this method's conduction edges were within about 0.8 eV, as often high as low. MgO's was about 3 eV too low, and that of an oxide of Al and Ti 1.5 eV too high. So a change in the barrier for electrons between insulators was no better than predicting none.", "caveats": ["By our own rule, a cell is partly crystallised if its cations' strongest Bragg peak is over half a perfect crystal's. Glassy ones have 0.15 to 0.4 of it, and some lie between.", "The hybrid's gaps of these glasses can miss those of real films by about 2 eV either way. Silica's is 9.9 eV against a measured 8.9 (Afanas'ev and Stesmans, 2000), and MgO's barriers on GaN are 2.3 eV for holes and 0.1 for electrons, against a measured 1.2 and 2.8 (Supardan and colleagues, 2019)."], "quench_ps": 13.8, "partly_crystallised": false, "strongest_bragg_peak_of_the_cations": 0.279, "barriers_ev": {"electrons": -0.366, "holes": 2.257}, "r2scan_gap_at_one_k_point_ev": 1.003, "largest_force_left_ev_angstrom": 0.291, "structure_from_learned_potential": {"lattice_angstrom": [[9.228, 5.328, 0.0], [-9.228, 5.328, 0.0], [0.0, 0.0, 44.764]], "sites_fractional": [["Si", 0.997, 0.499, 0.6141], ["Si", 0.1666, 0.8366, 0.6142], ["Si", 0.0045, 0.0041, 0.6127], ["Si", 0.1695, 0.3368, 0.6113], ["Si", 0.3342, 0.6691, 0.6126], ["Si", 0.3345, 0.1693, 0.6114], ["Si", 0.503, 0.5068, 0.611], ["Si", 0.6682, 0.8379, 0.6114], ["Si", 0.5014, 0.0018, 0.6108], ["Si", 0.6683, 0.3368, 0.6127], ["Si", 0.8342, 0.6698, 0.6128], ["Si", 0.833, 0.169, 0.6123], ["C", 0.1649, 0.6674, 0.6002], ["C", 0.3335, 0.0015, 0.5984], ["C", 0.1681, 0.1694, 0.5976], ["C", 0.3341, 0.503, 0.5977], ["C", 0.5001, 0.8346, 0.5974], ["C", 0.5019, 0.3371, 0.5987], ["C", 0.6694, 0.6718, 0.5976], ["C", 0.8369, 0.0041, 0.5988], ["C", 0.668, 0.1702, 0.5978], ["C", 0.8343, 0.5022, 0.5986], ["C", 0.0017, 0.8368, 0.5988], ["C", 0.0007, 0.3353, 0.5989], ["Si", 0.1659, 0.6667, 0.5569], ["Si", 0.3329, 0.9998, 0.5561], ["Si", 0.1666, 0.1667, 0.5557], ["Si", 0.3334, 0.5006, 0.5558], ["Si", 0.4997, 0.8331, 0.5557], ["Si", 0.5006, 0.3339, 0.5561], ["Si", 0.6673, 0.6677, 0.5558], ["Si", 0.8342, 0.0007, 0.5561], ["Si", 0.667, 0.1675, 0.5558], ["Si", 0.8337, 0.5004, 0.5563], ["Si", 0.0004, 0.834, 0.5564], ["Si", 0.9999, 0.3338, 0.5562], ["C", 0.1667, 0.5, 0.542], ["C", 0.3333, 0.8333, 0.542], ["C", 0.1667, 1.0, 0.542], ["C", 0.3333, 0.3333, 0.542], ["C", 0.5, 0.6667, 0.542], ["C", 0.5, 0.1667, 0.542], ["C", 0.6667, 0.5, 0.542], ["C", 0.8333, 0.8333, 0.542], ["C", 0.6667, 1.0, 0.542], ["C", 0.8333, 0.3333, 0.542], ["C", 0.0, 0.6667, 0.542], ["C", 0.0, 0.1667, 0.542], ["Si", 0.1667, 0.5, 0.4997], ["Si", 0.3333, 0.8333, 0.4997], ["Si", 0.1667, 1.0, 0.4997], ["Si", 0.3333, 0.3333, 0.4997], ["Si", 0.5, 0.6667, 0.4997], ["Si", 0.5, 0.1667, 0.4997], ["Si", 0.6667, 0.5, 0.4997], ["Si", 0.8333, 0.8333, 0.4997], ["Si", 0.6667, 1.0, 0.4997], ["Si", 0.8333, 0.3333, 0.4997], ["Si", 0.0, 0.6667, 0.4997], ["Si", 0.0, 0.1667, 0.4997], ["C", 0.1667, 0.6667, 0.4856], ["C", 0.3333, 0.0, 0.4856], ["C", 0.1667, 0.1667, 0.4856], ["C", 0.3333, 0.5, 0.4856], ["C", 0.5, 0.8333, 0.4856], ["C", 0.5, 0.3333, 0.4856], ["C", 0.6667, 0.6667, 0.4856], ["C", 0.8333, 0.0, 0.4856], ["C", 0.6667, 0.1667, 0.4856], ["C", 0.8333, 0.5, 0.4856], ["C", 0.0, 0.8333, 0.4856], ["C", 0.0, 0.3333, 0.4856], ["Si", 0.1667, 0.6667, 0.4434], ["Si", 0.3333, 0.0, 0.4434], ["Si", 0.1667, 0.1667, 0.4434], ["Si", 0.3333, 0.5, 0.4434], ["Si", 0.5, 0.8333, 0.4434], ["Si", 0.5, 0.3333, 0.4434], ["Si", 0.6667, 0.6667, 0.4434], ["Si", 0.8333, 0.0, 0.4434], ["Si", 0.6667, 0.1667, 0.4434], ["Si", 0.8333, 0.5, 0.4434], ["Si", 0.0, 0.8333, 0.4434], ["Si", 0.0, 0.3333, 0.4434], ["C", 1.0, 0.5, 0.4295], ["C", 0.1667, 0.8333, 0.4295], ["C", 0.0, 0.0, 0.4295], ["C", 0.1667, 0.3333, 0.4295], ["C", 0.3333, 0.6667, 0.4295], ["C", 0.3333, 0.1667, 0.4295], ["C", 0.5, 0.5, 0.4295], ["C", 0.6667, 0.8333, 0.4295], ["C", 0.5, 1.0, 0.4295], ["C", 0.6667, 0.3333, 0.4295], ["C", 0.8333, 0.6667, 0.4295], ["C", 0.8333, 0.1667, 0.4295], ["Si", 1.0, 0.5, 0.3872], ["Si", 0.1667, 0.8333, 0.3872], ["Si", 0.0, 0.0, 0.3872], ["Si", 0.1667, 0.3333, 0.3872], ["Si", 0.3333, 0.6667, 0.3872], ["Si", 0.3333, 0.1667, 0.3872], ["Si", 0.5, 0.5, 0.3872], ["Si", 0.6667, 0.8333, 0.3872], ["Si", 0.5, 1.0, 0.3872], ["Si", 0.6667, 0.3333, 0.3872], ["Si", 0.8333, 0.6667, 0.3872], ["Si", 0.8333, 0.1667, 0.3872], ["C", 0.1667, 0.6667, 0.3731], ["C", 0.3333, 0.0, 0.3731], ["C", 0.1667, 0.1667, 0.3731], ["C", 0.3333, 0.5, 0.3731], ["C", 0.5, 0.8333, 0.3731], ["C", 0.5, 0.3333, 0.3731], ["C", 0.6667, 0.6667, 0.3731], ["C", 0.8333, 0.0, 0.3731], ["C", 0.6667, 0.1667, 0.3731], ["C", 0.8333, 0.5, 0.3731], ["C", 0.0, 0.8333, 0.3731], ["C", 0.0, 0.3333, 0.3731], ["H", 0.1667, 0.6667, 0.3492], ["H", 0.3333, 0.0, 0.3492], ["H", 0.1667, 0.1667, 0.3492], ["H", 0.3333, 0.5, 0.3492], ["H", 0.5, 0.8333, 0.3492], ["H", 0.5, 0.3333, 0.3492], ["H", 0.6667, 0.6667, 0.3492], ["H", 0.8333, 0.0, 0.3492], ["H", 0.6667, 0.1667, 0.3492], ["H", 0.8333, 0.5, 0.3492], ["H", 0.0, 0.8333, 0.3492], ["H", 0.0, 0.3333, 0.3492], ["Si", 0.0007, 0.5014, 0.9976], ["Si", 0.1705, 0.8404, 0.0006], ["Si", 0.9978, 0.9992, 0.0002], ["Si", 0.1611, 0.328, 0.9985], ["Si", 0.3318, 0.67, 0.998], ["Si", 0.3335, 0.1683, 0.0009], ["Si", 0.4931, 0.4968, 0.9988], ["Si", 0.6606, 0.8342, 0.9982], ["Si", 0.499, 0.0023, 0.9996], ["Si", 0.6651, 0.3376, 0.0007], ["Si", 0.8362, 0.6697, 0.0], ["Si", 0.8309, 0.1642, 0.0003], ["C", 0.1656, 0.6684, 0.0129], ["C", 0.3359, 0.0035, 0.0149], ["C", 0.1648, 0.1665, 0.0138], ["C", 0.327, 0.4991, 0.0123], ["C", 0.4972, 0.8345, 0.0134], ["C", 0.4978, 0.3352, 0.0146], ["C", 0.6641, 0.6671, 0.0122], ["C", 0.8295, 0.9975, 0.0137], ["C", 0.6661, 0.1678, 0.0135], ["C", 0.8359, 0.5026, 0.0136], ["C", 0.0013, 0.8359, 0.0143], ["C", 0.998, 0.3332, 0.0128], ["Si", 0.1664, 0.6666, 0.0556], ["Si", 0.3341, 0.0006, 0.0566], ["Si", 0.1664, 0.167, 0.0562], ["Si", 0.3318, 0.4997, 0.0554], ["Si", 0.4994, 0.8333, 0.0558], ["Si", 0.4996, 0.3339, 0.0564], ["Si", 0.6661, 0.6668, 0.0554], ["Si", 0.8322, 0.9991, 0.0561], ["Si", 0.6665, 0.1666, 0.0561], ["Si", 0.8344, 0.5007, 0.0559], ["Si", 0.0002, 0.8338, 0.0563], ["Si", 0.9999, 0.3337, 0.0557], ["C", 0.1667, 0.5, 0.0702], ["C", 0.3333, 0.8333, 0.0702], ["C", 0.1667, 1.0, 0.0702], ["C", 0.3333, 0.3333, 0.0702], ["C", 0.5, 0.6667, 0.0702], ["C", 0.5, 0.1667, 0.0702], ["C", 0.6667, 0.5, 0.0702], ["C", 0.8333, 0.8333, 0.0702], ["C", 0.6667, 1.0, 0.0702], ["C", 0.8333, 0.3333, 0.0702], ["C", 0.0, 0.6667, 0.0702], ["C", 0.0, 0.1667, 0.0702], ["Si", 0.1667, 0.5, 0.1125], ["Si", 0.3333, 0.8333, 0.1125], ["Si", 0.1667, 1.0, 0.1125], ["Si", 0.3333, 0.3333, 0.1125], ["Si", 0.5, 0.6667, 0.1125], ["Si", 0.5, 0.1667, 0.1125], ["Si", 0.6667, 0.5, 0.1125], ["Si", 0.8333, 0.8333, 0.1125], ["Si", 0.6667, 1.0, 0.1125], ["Si", 0.8333, 0.3333, 0.1125], ["Si", 0.0, 0.6667, 0.1125], ["Si", 0.0, 0.1667, 0.1125], ["C", 0.1667, 0.6667, 0.1266], ["C", 0.3333, 0.0, 0.1266], ["C", 0.1667, 0.1667, 0.1266], ["C", 0.3333, 0.5, 0.1266], ["C", 0.5, 0.8333, 0.1266], ["C", 0.5, 0.3333, 0.1266], ["C", 0.6667, 0.6667, 0.1266], ["C", 0.8333, 0.0, 0.1266], ["C", 0.6667, 0.1667, 0.1266], ["C", 0.8333, 0.5, 0.1266], ["C", 0.0, 0.8333, 0.1266], ["C", 0.0, 0.3333, 0.1266], ["Si", 0.1667, 0.6667, 0.1688], ["Si", 0.3333, 0.0, 0.1688], ["Si", 0.1667, 0.1667, 0.1688], ["Si", 0.3333, 0.5, 0.1688], ["Si", 0.5, 0.8333, 0.1688], ["Si", 0.5, 0.3333, 0.1688], ["Si", 0.6667, 0.6667, 0.1688], ["Si", 0.8333, 0.0, 0.1688], ["Si", 0.6667, 0.1667, 0.1688], ["Si", 0.8333, 0.5, 0.1688], ["Si", 0.0, 0.8333, 0.1688], ["Si", 0.0, 0.3333, 0.1688], ["C", 1.0, 0.5, 0.1827], ["C", 0.1667, 0.8333, 0.1827], ["C", 0.0, 0.0, 0.1827], ["C", 0.1667, 0.3333, 0.1827], ["C", 0.3333, 0.6667, 0.1827], ["C", 0.3333, 0.1667, 0.1827], ["C", 0.5, 0.5, 0.1827], ["C", 0.6667, 0.8333, 0.1827], ["C", 0.5, 1.0, 0.1827], ["C", 0.6667, 0.3333, 0.1827], ["C", 0.8333, 0.6667, 0.1827], ["C", 0.8333, 0.1667, 0.1827], ["Si", 1.0, 0.5, 0.225], ["Si", 0.1667, 0.8333, 0.225], ["Si", 0.0, 0.0, 0.225], ["Si", 0.1667, 0.3333, 0.225], ["Si", 0.3333, 0.6667, 0.225], ["Si", 0.3333, 0.1667, 0.225], ["Si", 0.5, 0.5, 0.225], ["Si", 0.6667, 0.8333, 0.225], ["Si", 0.5, 1.0, 0.225], ["Si", 0.6667, 0.3333, 0.225], ["Si", 0.8333, 0.6667, 0.225], ["Si", 0.8333, 0.1667, 0.225], ["C", 0.1667, 0.6667, 0.2391], ["C", 0.3333, 0.0, 0.2391], ["C", 0.1667, 0.1667, 0.2391], ["C", 0.3333, 0.5, 0.2391], ["C", 0.5, 0.8333, 0.2391], ["C", 0.5, 0.3333, 0.2391], ["C", 0.6667, 0.6667, 0.2391], ["C", 0.8333, 0.0, 0.2391], ["C", 0.6667, 0.1667, 0.2391], ["C", 0.8333, 0.5, 0.2391], ["C", 0.0, 0.8333, 0.2391], ["C", 0.0, 0.3333, 0.2391], ["H", 0.1667, 0.6667, 0.263], ["H", 0.3333, 0.0, 0.263], ["H", 0.1667, 0.1667, 0.263], ["H", 0.3333, 0.5, 0.263], ["H", 0.5, 0.8333, 0.263], ["H", 0.5, 0.3333, 0.263], ["H", 0.6667, 0.6667, 0.263], ["H", 0.8333, 0.0, 0.263], ["H", 0.6667, 0.1667, 0.263], ["H", 0.8333, 0.5, 0.263], ["H", 0.0, 0.8333, 0.263], ["H", 0.0, 0.3333, 0.263], ["O", 0.7974, 0.9726, 0.801], ["O", 0.2727, 0.7967, 0.8109], ["La", 0.5544, 0.4185, 0.6911], ["Ti", 0.1741, 0.1871, 0.6697], ["O", 0.5345, 0.9064, 0.7823], ["La", 0.3968, 0.0341, 0.8679], ["O", 0.1376, 0.3039, 0.9606], ["Ti", 0.198, 0.1508, 0.7364], ["O", 0.7666, 0.466, 0.7897], ["O", 0.139, 0.8412, 0.8597], ["O", 0.6538, 0.1588, 0.6931], ["Ti", 0.6604, 0.0137, 0.674], ["O", 0.7914, 0.9967, 0.7058], ["O", 0.8172, 0.1663, 0.6492], ["O", 0.9569, 0.9795, 0.847], ["O", 0.2972, 0.5129, 0.8061], ["O", 0.6651, 0.8493, 0.648], ["O", 0.3217, 0.2077, 0.7016], ["O", 0.3834, 0.5316, 0.6965], ["Ti", 0.9879, 0.0363, 0.802], ["O", 0.9421, 0.3215, 0.7065], ["O", 0.4662, 0.6865, 0.9086], ["O", 0.0263, 0.5251, 0.8254], ["O", 0.2663, 0.352, 0.7518], ["O", 0.8339, 0.154, 0.9628], ["La", 0.7496, 0.6986, 0.8057], ["O", 0.3097, 0.447, 0.8655], ["La", 0.3353, 0.9743, 0.6867], ["La", 0.5934, 0.8214, 0.7398], ["Ti", 0.4583, 0.6298, 0.8685], ["O", 0.7076, 0.3472, 0.86], ["O", 0.1857, 0.8629, 0.9643], ["O", 0.834, 0.6728, 0.6486], ["La", 0.201, 0.4959, 0.9249], ["O", 0.0125, 0.5039, 0.9604], ["O", 0.5053, 0.8462, 0.6932], ["O", 0.4732, 0.1558, 0.9118], ["Ti", 0.9098, 0.1564, 0.7269], ["Ti", 0.7463, 0.5312, 0.8763], ["O", 0.0083, 0.5282, 0.7531], ["O", 0.1753, 0.3315, 0.6484], ["O", 0.093, 0.5865, 0.8882], ["Ti", 0.4501, 0.8171, 0.8195], ["O", 0.9361, 0.0164, 0.9047], ["La", 0.8238, 0.0885, 0.8684], ["La", 0.6564, 0.6454, 0.9337], ["O", 0.2102, 0.7729, 0.7154], ["O", 0.6576, 0.6867, 0.698], ["Ti", 0.9738, 0.1405, 0.9396], ["O", 0.5086, 0.0017, 0.6472], ["La", 0.0623, 0.3848, 0.7879], ["Ti", 0.4964, 0.8636, 0.9318], ["Ti", 0.8249, 0.5034, 0.7465], ["O", 0.8107, 0.4795, 0.7019], ["Ti", 0.6882, 0.0917, 0.795], ["Ti", 0.0202, 0.9257, 0.8811], ["La", 0.1477, 0.8103, 0.7634], ["O", 0.8848, 0.7472, 0.8921], ["Ti", 0.5025, 0.6744, 0.6724], ["O", 0.6038, 0.3704, 0.7427], ["La", 0.0301, 0.7003, 0.9289], ["O", 0.8509, 0.6825, 0.9637], ["O", 0.1144, 0.9601, 0.7244], ["O", 0.5889, 0.6382, 0.7671], ["O", 0.6424, 0.8347, 0.9612], ["O", 0.877, 0.6861, 0.7454], ["O", 0.5113, 0.5262, 0.6473], ["O", 0.6353, 0.997, 0.9058], ["O", 0.0017, 0.8822, 0.7928], ["O", 0.3493, 0.7312, 0.8584], ["O", 0.3351, 0.6799, 0.9611], ["La", 0.1819, 0.5526, 0.706], ["O", 0.6625, 0.3437, 0.9651], ["O", 0.6742, 0.3408, 0.6496], ["O", 0.3313, 0.1596, 0.9644], ["O", 0.0795, 0.1823, 0.7042], ["O", 0.1777, 0.9876, 0.9087], ["O", 0.8415, 0.2471, 0.8191], ["O", 0.7835, 0.4973, 0.9134], ["O", 0.1698, 0.8462, 0.6505], ["O", 0.5771, 0.1804, 0.7955], ["O", 0.0239, 0.0206, 0.6503], ["O", 0.4962, 0.0045, 0.962], ["O", 0.121, 0.227, 0.8164], ["Ti", 0.5028, 0.2765, 0.7763], ["Ti", 0.8231, 0.3454, 0.6769], ["O", 0.3437, 0.6666, 0.649], ["O", 0.3275, 0.1715, 0.6481], ["O", 0.9633, 0.2662, 0.9095], ["O", 0.8448, 0.6046, 0.8406], ["O", 0.3416, 0.8649, 0.9155], ["Ti", 0.3271, 0.032, 0.9372], ["La", 0.7228, 0.2581, 0.9278], ["La", 0.9046, 0.7977, 0.6908], ["O", 0.7875, 0.1563, 0.7585], ["O", 0.3239, 0.1915, 0.8482], ["O", 0.4794, 0.4906, 0.9626], ["O", 0.5594, 0.7203, 0.8334], ["O", 0.3432, 0.6362, 0.7506], ["Ti", 0.8217, 0.4216, 0.8255], ["O", 0.9918, 0.0081, 0.9637], ["O", 0.0156, 0.1224, 0.7595], ["O", 0.4543, 0.388, 0.8012], ["Ti", 0.1512, 0.6803, 0.8524], ["Ti", 0.3066, 0.3304, 0.8322], ["Ti", 0.3896, 0.5163, 0.7716], ["O", 0.5767, 0.9945, 0.8367], ["O", 0.3268, 0.1265, 0.7628], ["O", 0.9771, 0.4735, 0.651], ["O", 0.5964, 0.564, 0.8781]]}, "structure_after_r2scan": {"lattice_angstrom": [[9.228, 5.328, 0.0], [-9.228, 5.328, 0.0], [0.0, 0.0, 44.764]], "sites_fractional": [["Si", 0.9967, 0.496, 0.6143], ["Si", 0.1674, 0.8323, 0.6148], ["Si", 0.0034, 0.0009, 0.6123], ["Si", 0.1686, 0.3337, 0.6115], ["Si", 0.3326, 0.6661, 0.6119], ["Si", 0.3337, 0.1654, 0.6109], ["Si", 0.5011, 0.5028, 0.6115], ["Si", 0.6684, 0.8347, 0.6116], ["Si", 0.502, 0.0004, 0.6112], ["Si", 0.6674, 0.3344, 0.6128], ["Si", 0.8342, 0.6682, 0.6142], ["Si", 0.8322, 0.1662, 0.6121], ["C", 0.164, 0.6643, 0.5998], ["C", 0.3333, 0.9982, 0.5985], ["C", 0.1674, 0.167, 0.5976], ["C", 0.3335, 0.5001, 0.5978], ["C", 0.5004, 0.8326, 0.5978], ["C", 0.5011, 0.3346, 0.5988], ["C", 0.6685, 0.6681, 0.5983], ["C", 0.8358, 0.0012, 0.5988], ["C", 0.6678, 0.1686, 0.5979], ["C", 0.834, 0.501, 0.5993], ["C", 0.0018, 0.8338, 0.5994], ["C", 0.0003, 0.3326, 0.599], ["Si", 0.1655, 0.6661, 0.5568], ["Si", 0.3328, 0.999, 0.5562], ["Si", 0.1665, 0.1665, 0.5557], ["Si", 0.3332, 0.4999, 0.5558], ["Si", 0.4999, 0.8329, 0.5559], ["Si", 0.5006, 0.3337, 0.5561], ["Si", 0.6672, 0.667, 0.5562], ["Si", 0.8339, 0.0001, 0.5561], ["Si", 0.667, 0.1674, 0.5559], ["Si", 0.8337, 0.5004, 0.5567], ["Si", 0.0005, 0.8332, 0.5567], ["Si", 0.9999, 0.3334, 0.5563], ["C", 0.1667, 0.5, 0.542], ["C", 0.3333, 0.8333, 0.542], ["C", 0.1667, 1.0, 0.542], ["C", 0.3333, 0.3333, 0.542], ["C", 0.5, 0.6667, 0.542], ["C", 0.5, 0.1667, 0.542], ["C", 0.6667, 0.5, 0.542], ["C", 0.8333, 0.8333, 0.542], ["C", 0.6667, 1.0, 0.542], ["C", 0.8333, 0.3333, 0.542], ["C", 0.0, 0.6667, 0.542], ["C", 0.0, 0.1667, 0.542], ["Si", 0.1667, 0.5, 0.4997], ["Si", 0.3333, 0.8333, 0.4997], ["Si", 0.1667, 1.0, 0.4997], ["Si", 0.3333, 0.3333, 0.4997], ["Si", 0.5, 0.6667, 0.4997], ["Si", 0.5, 0.1667, 0.4997], ["Si", 0.6667, 0.5, 0.4997], ["Si", 0.8333, 0.8333, 0.4997], ["Si", 0.6667, 1.0, 0.4997], ["Si", 0.8333, 0.3333, 0.4997], ["Si", 0.0, 0.6667, 0.4997], ["Si", 0.0, 0.1667, 0.4997], ["C", 0.1667, 0.6667, 0.4856], ["C", 0.3333, 0.0, 0.4856], ["C", 0.1667, 0.1667, 0.4856], ["C", 0.3333, 0.5, 0.4856], ["C", 0.5, 0.8333, 0.4856], ["C", 0.5, 0.3333, 0.4856], ["C", 0.6667, 0.6667, 0.4856], ["C", 0.8333, 0.0, 0.4856], ["C", 0.6667, 0.1667, 0.4856], ["C", 0.8333, 0.5, 0.4856], ["C", 0.0, 0.8333, 0.4856], ["C", 0.0, 0.3333, 0.4856], ["Si", 0.1667, 0.6667, 0.4434], ["Si", 0.3333, 0.0, 0.4434], ["Si", 0.1667, 0.1667, 0.4434], ["Si", 0.3333, 0.5, 0.4434], ["Si", 0.5, 0.8333, 0.4434], ["Si", 0.5, 0.3333, 0.4434], ["Si", 0.6667, 0.6667, 0.4434], ["Si", 0.8333, 0.0, 0.4434], ["Si", 0.6667, 0.1667, 0.4434], ["Si", 0.8333, 0.5, 0.4434], ["Si", 0.0, 0.8333, 0.4434], ["Si", 0.0, 0.3333, 0.4434], ["C", 1.0, 0.5, 0.4295], ["C", 0.1667, 0.8333, 0.4295], ["C", 0.0, 0.0, 0.4295], ["C", 0.1667, 0.3333, 0.4295], ["C", 0.3333, 0.6667, 0.4295], ["C", 0.3333, 0.1667, 0.4295], ["C", 0.5, 0.5, 0.4295], ["C", 0.6667, 0.8333, 0.4295], ["C", 0.5, 1.0, 0.4295], ["C", 0.6667, 0.3333, 0.4295], ["C", 0.8333, 0.6667, 0.4295], ["C", 0.8333, 0.1667, 0.4295], ["Si", 1.0, 0.5, 0.3872], ["Si", 0.1667, 0.8333, 0.3872], ["Si", 0.0, 0.0, 0.3872], ["Si", 0.1667, 0.3333, 0.3872], ["Si", 0.3333, 0.6667, 0.3872], ["Si", 0.3333, 0.1667, 0.3872], ["Si", 0.5, 0.5, 0.3872], ["Si", 0.6667, 0.8333, 0.3872], ["Si", 0.5, 1.0, 0.3872], ["Si", 0.6667, 0.3333, 0.3872], ["Si", 0.8333, 0.6667, 0.3872], ["Si", 0.8333, 0.1667, 0.3872], ["C", 0.1667, 0.6667, 0.3731], ["C", 0.3333, 0.0, 0.3731], ["C", 0.1667, 0.1667, 0.3731], ["C", 0.3333, 0.5, 0.3731], ["C", 0.5, 0.8333, 0.3731], ["C", 0.5, 0.3333, 0.3731], ["C", 0.6667, 0.6667, 0.3731], ["C", 0.8333, 0.0, 0.3731], ["C", 0.6667, 0.1667, 0.3731], ["C", 0.8333, 0.5, 0.3731], ["C", 0.0, 0.8333, 0.3731], ["C", 0.0, 0.3333, 0.3731], ["H", 0.1667, 0.6667, 0.3492], ["H", 0.3333, 0.0, 0.3492], ["H", 0.1667, 0.1667, 0.3492], ["H", 0.3333, 0.5, 0.3492], ["H", 0.5, 0.8333, 0.3492], ["H", 0.5, 0.3333, 0.3492], ["H", 0.6667, 0.6667, 0.3492], ["H", 0.8333, 0.0, 0.3492], ["H", 0.6667, 0.1667, 0.3492], ["H", 0.8333, 0.5, 0.3492], ["H", 0.0, 0.8333, 0.3492], ["H", 0.0, 0.3333, 0.3492], ["Si", 0.0017, 0.5005, 0.9978], ["Si", 0.1719, 0.8392, 0.001], ["Si", 0.9984, 0.9988, 0.0004], ["Si", 0.1622, 0.3274, 0.9992], ["Si", 0.3324, 0.6685, 0.9981], ["Si", 0.3346, 0.1669, 0.0009], ["Si", 0.4931, 0.4952, 0.9991], ["Si", 0.6621, 0.8331, 0.9984], ["Si", 0.5007, 0.0012, 1.0], ["Si", 0.6663, 0.3369, 0.0006], ["Si", 0.8386, 0.6691, 0.0003], ["Si", 0.8325, 0.164, 0.0005], ["C", 0.1666, 0.6676, 0.0131], ["C", 0.3373, 0.0027, 0.015], ["C", 0.1662, 0.1657, 0.0139], ["C", 0.328, 0.4983, 0.0126], ["C", 0.4983, 0.8333, 0.0134], ["C", 0.4986, 0.334, 0.0145], ["C", 0.6654, 0.6659, 0.0122], ["C", 0.8303, 0.9971, 0.0138], ["C", 0.6674, 0.1675, 0.0135], ["C", 0.8364, 0.5015, 0.0138], ["C", 0.0027, 0.8359, 0.0144], ["C", 0.999, 0.3325, 0.0131], ["Si", 0.1665, 0.6664, 0.0556], ["Si", 0.3344, 0.0004, 0.0566], ["Si", 0.1666, 0.1667, 0.0562], ["Si", 0.3318, 0.4994, 0.0555], ["Si", 0.4995, 0.8332, 0.0558], ["Si", 0.4997, 0.3336, 0.0563], ["Si", 0.6662, 0.6665, 0.0554], ["Si", 0.8323, 0.9989, 0.0561], ["Si", 0.6667, 0.1665, 0.056], ["Si", 0.8345, 0.5004, 0.0559], ["Si", 0.0005, 0.8338, 0.0564], ["Si", 0.9999, 0.3336, 0.0558], ["C", 0.1667, 0.5, 0.0702], ["C", 0.3333, 0.8333, 0.0702], ["C", 0.1667, 1.0, 0.0702], ["C", 0.3333, 0.3333, 0.0702], ["C", 0.5, 0.6667, 0.0702], ["C", 0.5, 0.1667, 0.0702], ["C", 0.6667, 0.5, 0.0702], ["C", 0.8333, 0.8333, 0.0702], ["C", 0.6667, 1.0, 0.0702], ["C", 0.8333, 0.3333, 0.0702], ["C", 0.0, 0.6667, 0.0702], ["C", 0.0, 0.1667, 0.0702], ["Si", 0.1667, 0.5, 0.1125], ["Si", 0.3333, 0.8333, 0.1125], ["Si", 0.1667, 1.0, 0.1125], ["Si", 0.3333, 0.3333, 0.1125], ["Si", 0.5, 0.6667, 0.1125], ["Si", 0.5, 0.1667, 0.1125], ["Si", 0.6667, 0.5, 0.1125], ["Si", 0.8333, 0.8333, 0.1125], ["Si", 0.6667, 1.0, 0.1125], ["Si", 0.8333, 0.3333, 0.1125], ["Si", 0.0, 0.6667, 0.1125], ["Si", 0.0, 0.1667, 0.1125], ["C", 0.1667, 0.6667, 0.1266], ["C", 0.3333, 0.0, 0.1266], ["C", 0.1667, 0.1667, 0.1266], ["C", 0.3333, 0.5, 0.1266], ["C", 0.5, 0.8333, 0.1266], ["C", 0.5, 0.3333, 0.1266], ["C", 0.6667, 0.6667, 0.1266], ["C", 0.8333, 0.0, 0.1266], ["C", 0.6667, 0.1667, 0.1266], ["C", 0.8333, 0.5, 0.1266], ["C", 0.0, 0.8333, 0.1266], ["C", 0.0, 0.3333, 0.1266], ["Si", 0.1667, 0.6667, 0.1688], ["Si", 0.3333, 0.0, 0.1688], ["Si", 0.1667, 0.1667, 0.1688], ["Si", 0.3333, 0.5, 0.1688], ["Si", 0.5, 0.8333, 0.1688], ["Si", 0.5, 0.3333, 0.1688], ["Si", 0.6667, 0.6667, 0.1688], ["Si", 0.8333, 0.0, 0.1688], ["Si", 0.6667, 0.1667, 0.1688], ["Si", 0.8333, 0.5, 0.1688], ["Si", 0.0, 0.8333, 0.1688], ["Si", 0.0, 0.3333, 0.1688], ["C", 1.0, 0.5, 0.1827], ["C", 0.1667, 0.8333, 0.1827], ["C", 0.0, 0.0, 0.1827], ["C", 0.1667, 0.3333, 0.1827], ["C", 0.3333, 0.6667, 0.1827], ["C", 0.3333, 0.1667, 0.1827], ["C", 0.5, 0.5, 0.1827], ["C", 0.6667, 0.8333, 0.1827], ["C", 0.5, 1.0, 0.1827], ["C", 0.6667, 0.3333, 0.1827], ["C", 0.8333, 0.6667, 0.1827], ["C", 0.8333, 0.1667, 0.1827], ["Si", 1.0, 0.5, 0.225], ["Si", 0.1667, 0.8333, 0.225], ["Si", 0.0, 0.0, 0.225], ["Si", 0.1667, 0.3333, 0.225], ["Si", 0.3333, 0.6667, 0.225], ["Si", 0.3333, 0.1667, 0.225], ["Si", 0.5, 0.5, 0.225], ["Si", 0.6667, 0.8333, 0.225], ["Si", 0.5, 1.0, 0.225], ["Si", 0.6667, 0.3333, 0.225], ["Si", 0.8333, 0.6667, 0.225], ["Si", 0.8333, 0.1667, 0.225], ["C", 0.1667, 0.6667, 0.2391], ["C", 0.3333, 0.0, 0.2391], ["C", 0.1667, 0.1667, 0.2391], ["C", 0.3333, 0.5, 0.2391], ["C", 0.5, 0.8333, 0.2391], ["C", 0.5, 0.3333, 0.2391], ["C", 0.6667, 0.6667, 0.2391], ["C", 0.8333, 0.0, 0.2391], ["C", 0.6667, 0.1667, 0.2391], ["C", 0.8333, 0.5, 0.2391], ["C", 0.0, 0.8333, 0.2391], ["C", 0.0, 0.3333, 0.2391], ["H", 0.1667, 0.6667, 0.263], ["H", 0.3333, 0.0, 0.263], ["H", 0.1667, 0.1667, 0.263], ["H", 0.3333, 0.5, 0.263], ["H", 0.5, 0.8333, 0.263], ["H", 0.5, 0.3333, 0.263], ["H", 0.6667, 0.6667, 0.263], ["H", 0.8333, 0.0, 0.263], ["H", 0.6667, 0.1667, 0.263], ["H", 0.8333, 0.5, 0.263], ["H", 0.0, 0.8333, 0.263], ["H", 0.0, 0.3333, 0.263], ["O", 0.8184, 0.9897, 0.8029], ["O", 0.2894, 0.7811, 0.8083], ["La", 0.5588, 0.414, 0.6928], ["Ti", 0.1756, 0.1786, 0.6688], ["O", 0.5607, 0.903, 0.7818], ["La", 0.4081, 0.0304, 0.8691], ["O", 0.1397, 0.3028, 0.9612], ["Ti", 0.2011, 0.129, 0.735], ["O", 0.7822, 0.4715, 0.7901], ["O", 0.1564, 0.8383, 0.8595], ["O", 0.6543, 0.1547, 0.6939], ["Ti", 0.6656, 0.0089, 0.6746], ["O", 0.7868, 0.9893, 0.708], ["O", 0.8172, 0.1616, 0.6491], ["O", 0.9628, 0.9679, 0.8463], ["O", 0.3085, 0.4862, 0.8121], ["O", 0.6686, 0.8431, 0.6486], ["O", 0.324, 0.1959, 0.6998], ["O", 0.3645, 0.5502, 0.6986], ["Ti", 0.0026, 0.0423, 0.8028], ["O", 0.949, 0.3099, 0.7043], ["O", 0.4799, 0.6899, 0.9086], ["O", 0.0352, 0.525, 0.8268], ["O", 0.3422, 0.3133, 0.7521], ["O", 0.8373, 0.1553, 0.963], ["La", 0.7683, 0.7067, 0.803], ["O", 0.3181, 0.4425, 0.8704], ["La", 0.3403, 0.9699, 0.687], ["La", 0.4988, 0.7582, 0.7385], ["Ti", 0.4687, 0.6282, 0.8691], ["O", 0.7188, 0.3559, 0.8612], ["O", 0.1917, 0.8618, 0.9648], ["O", 0.8341, 0.6757, 0.6503], ["La", 0.2161, 0.4936, 0.925], ["O", 0.0134, 0.5022, 0.9609], ["O", 0.5101, 0.8469, 0.6906], ["O", 0.4833, 0.156, 0.9124], ["Ti", 0.9164, 0.1529, 0.7277], ["Ti", 0.7618, 0.5421, 0.8765], ["O", 0.0115, 0.5311, 0.7511], ["O", 0.1741, 0.3262, 0.649], ["O", 0.1112, 0.5875, 0.8889], ["Ti", 0.4725, 0.8207, 0.8195], ["O", 0.9617, 0.0281, 0.9035], ["La", 0.8408, 0.0893, 0.8661], ["La", 0.6605, 0.6357, 0.9348], ["O", 0.2739, 0.7748, 0.7223], ["O", 0.6361, 0.6677, 0.6994], ["Ti", 0.9787, 0.1425, 0.9398], ["O", 0.5117, 0.002, 0.6475], ["La", 0.0745, 0.3996, 0.7877], ["Ti", 0.5121, 0.8675, 0.9316], ["Ti", 0.824, 0.4977, 0.747], ["O", 0.8103, 0.4631, 0.7021], ["Ti", 0.7001, 0.0984, 0.7939], ["Ti", 0.0387, 0.9314, 0.8809], ["La", 0.1534, 0.8014, 0.764], ["O", 0.9014, 0.7535, 0.8926], ["Ti", 0.4956, 0.6678, 0.6714], ["O", 0.609, 0.3554, 0.7433], ["La", 0.0414, 0.7017, 0.9291], ["O", 0.8571, 0.6828, 0.9641], ["O", 0.1187, 0.9351, 0.7205], ["O", 0.5716, 0.6272, 0.7705], ["O", 0.6457, 0.8325, 0.9613], ["O", 0.8625, 0.6772, 0.7455], ["O", 0.5019, 0.5163, 0.6484], ["O", 0.6505, 0.0004, 0.9061], ["O", 0.0122, 0.8851, 0.7917], ["O", 0.3669, 0.7354, 0.8586], ["O", 0.3364, 0.6751, 0.9613], ["La", 0.1534, 0.5522, 0.6962], ["O", 0.6649, 0.3433, 0.9649], ["O", 0.6716, 0.3363, 0.6499], ["O", 0.3347, 0.158, 0.9645], ["O", 0.0777, 0.1557, 0.7045], ["O", 0.1885, 0.9793, 0.9098], ["O", 0.8418, 0.2508, 0.8199], ["O", 0.7956, 0.5042, 0.9138], ["O", 0.1743, 0.8339, 0.6514], ["O", 0.5782, 0.1705, 0.7914], ["O", 0.0203, 0.0156, 0.6498], ["O", 0.5008, 0.0028, 0.9624], ["O", 0.113, 0.2258, 0.8211], ["Ti", 0.4771, 0.2459, 0.7726], ["Ti", 0.8135, 0.3295, 0.6766], ["O", 0.3368, 0.6602, 0.6485], ["O", 0.3248, 0.1628, 0.6476], ["O", 0.9685, 0.2675, 0.9098], ["O", 0.8535, 0.6116, 0.84], ["O", 0.3547, 0.8655, 0.9157], ["Ti", 0.3387, 0.0314, 0.938], ["La", 0.7354, 0.2649, 0.9275], ["La", 0.8854, 0.8168, 0.6912], ["O", 0.8231, 0.1838, 0.7602], ["O", 0.2947, 0.165, 0.8543], ["O", 0.4771, 0.4882, 0.9629], ["O", 0.5767, 0.7244, 0.8342], ["O", 0.2884, 0.5374, 0.7563], ["Ti", 0.8297, 0.4257, 0.8263], ["O", 0.9915, 0.0082, 0.9638], ["O", 0.0459, 0.137, 0.7597], ["O", 0.441, 0.3426, 0.8053], ["Ti", 0.1675, 0.6779, 0.8531], ["Ti", 0.2995, 0.3157, 0.8371], ["Ti", 0.395, 0.4745, 0.7775], ["O", 0.5887, 0.0003, 0.8361], ["O", 0.3208, 0.0711, 0.7595], ["O", 0.9799, 0.471, 0.6513], ["O", 0.6065, 0.5655, 0.8793]]}, "definitions": "The barrier for holes is the channel's valence edge less the insulator's, and that for electrons is the insulator's conduction edge less the channel's. By our own rule, the glass's valence edge passes over one filled level for every 20 anions, which in oxides usually puts it 0.2 to 0.7 eV under the highest, and with nitrogen can put it further. Its conduction edge passes over up to as many empty levels that are spread over fewer than ten atoms.", "run_times": ["r²SCAN and HSE06 on the channel's crystal (8 atoms): 8 s on 16 vCPUs (Intel Xeon).", "melt, quench and vibrations of the glass with PET-MAD, 6 runs (98 atoms): 758 to 932 s each on 4 vCPUs (Intel Xeon).", "r²SCAN relaxation of the glass in the DFT code, 6 runs (98 atoms): 260 to 879 s each on 16 vCPUs (AMD EPYC, Intel Xeon).", "levels of the glass in the DFT code, once with HSE06 and twice with dielectric-dependent PBE0, 6 runs (98 atoms): 252 to 942 s each on 16 vCPUs (AMD EPYC, Intel Xeon).", "melt and quench of the insulator on the channel with PET-MAD, 10 runs (278 atoms): 784 to 2,990 s each on 16 vCPUs (AMD EPYC, Intel Xeon).", "r²SCAN relaxation of the stack in the DFT code, 10 runs (374 atoms): 285 to 459 s each on 16 vCPUs (Intel Xeon)."]}